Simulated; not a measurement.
{"formula": "TaCo", "space_group": "Pnma", "property": "orbital make-up of the electronic states", "method": {"name": "r²SCAN, with Löwdin's projections of the states", "program": "our DFT code", "known_error": "In our tests on 61 crystals, our DFT code and VASP agreed within 0.05 eV on a centre and 1 point on a share nine times in ten, but another choice of orbitals often changes a share by 10 to 60% of itself, and typically moves a centre by 0.1 eV, or by 0.3 for an early metal's d and 0.7 for a metal's p."}, "notes": ["Our DFT code projects the states on free atoms' orbitals, made orthogonal by Löwdin's method, and our own script averages over energy, so counts and shares are approximate.", "A shell's centre is the mean energy of the middle 80% of its filled states, over all its element's atoms, and its marks are the means around their 10% and 90% points. Its count includes its share of the bonds, so a formally empty shell has one too.", "Energies are from the Fermi level, and states are counted down to −12 eV, or −17 for Ta 5d. A shell may have gaps between its marks, so its centre is a mean and needn't be a level. Weight in a distant band can pull a mark far out, and the centre too.", "Densities of states are of both spins, and are converged to about 5%, except beside narrow peaks and in dips. Those at the Fermi level are averaged over about 0.1 eV, so beside a steep edge they take in its tail.", "The rest of the states lies in shells that aren't named, such as most elements' outer s, or in no orbital, as between the atoms. Most metals' empty p shells aren't projected on, so their neighbours' counts and shares take in part of that weight.", "These states are calculated without spin–orbit coupling, which would split Ta 5d.", "The remaining notes are on the crystal's structure and ground state.", "r²SCAN puts the magnetic metals Cr, Fe and Co too low in energy beside many of their compounds, so one that has been made can seem unstable, most of all where that element is among its competing phases.", "r²SCAN can give a metal moments that are too large, or that the real one lacks, and can choose the wrong order."], "values": {"filled_shells": {"Ta 5d": {"electrons_per_atom": 4.1, "centre_eV": -2.77, "lower_mark_eV": -4.9, "upper_mark_eV": -0.7}, "Co 3d": {"electrons_per_atom": 7.8, "centre_eV": -2.41, "lower_mark_eV": -4.1, "upper_mark_eV": -1.0}}, "states_at_the_fermi_level_per_eV_per_atom": 0.34, "mean_states_per_eV_per_atom_in_ranges_from_the_fermi_level": {"−1.5 to 0 eV": 0.99, "−0.3 to 0 eV": 0.6, "0 to 0.3 eV": 0.34, "0 to 1.5 eV": 0.86}, "shares_at_the_fermi_level_percent": {"Ta 5d": 49, "Co 3d": 30, "the rest": 20}, "states_at_the_fermi_level_per_eV_per_atom_of_its_element": {"Ta 5d": 0.33, "Co 3d": 0.21}}, "structure": {"cell": {"a": 5.403, "b": 4.128, "c": 5.1}, "sites": [["Ta", "4c", 0.1627, 0.25, 0.1316], ["Co", "4c", 0.06, 0.25, 0.6478]], "relaxed_in": "r²SCAN", "starting_structure": "a calculated one from the Alexandria database"}, "ground_state": {"method": "r²SCAN", "program": "our DFT code", "energy_above_hull_meV_per_atom": 69, "magnetic_order": "antiferromagnetic"}, "notes_on_the_results": {"notes": ["Within 1.5 eV of the Fermi level the density of states, per eV and atom and averaged over about 0.1 eV, is highest (1.86) at the lower end of that range. Within 1.5 eV of the Fermi level it is lowest (0.27) at +0.05 eV.", "The remaining notes are on the crystal's structure and ground state.", "The crystal lies 69 meV per atom above another structure of this formula, one built by analogy with a form of TaIr, in space group Pm-3m."]}, "run_times": {"this_property": ["Our DFT code, r²SCAN single point with density of states (8 atoms, 441 k-points, 2,496-point k-mesh for the density of states, spin-polarised): 96 s on 16 vCPUs (AMD EPYC)."]}}